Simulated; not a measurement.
{"formula": "Ta4RuC2", "space_group": "Cmcm", "property": "optical response and colour of a metal", "method": {"name": "r²SCAN", "program": "dft", "known_error": "In our tests on 21 metals, its reflectance near 633 nm missed the measured one by 4 percentage points in the median, but by 19 to 28 in copper, TiN and AuAl₂, and in an earlier test by 38 in VN."}, "notes": ["The spectrum is that of independent particles, without local fields or spin–orbit coupling. The free electrons' damping isn't calculated, but taken as 0.1 eV. The transitions between bands are smeared by 0.1 eV, and their lifetimes, which would smooth peaks and dips, are left out.", "A reflectance is a flat surface's at normal incidence, and the colour is that of its mirror reflection in daylight. They and ε are means over polarisations. The film is free-standing and has that mean ε, and the sunlight is AM1.5G. The sphere is far smaller than the wavelength, and a value for a range is a mean over photon energy.", "The lowest plasmon is taken as the first energy at which ε₁ rises through zero with an ε₂ under 2, or under 5 if that zero is sharp. The strongest peak of energy loss can lie far higher. Over 8 eV ε₁ often grazes zero, so the plasmon can be many eV wide, and another zero could have counted. Its energy hasn't been tested against measurement."], "values": {"unscreened_plasma_energy_of_free_electrons_eV": 3.87, "least_unscreened_plasma_energy_over_polarisations_eV": 3.17, "polarisation_of_plasmon_and_onset": "along a", "lowest_plasmon_eV": 22.4, "interband_onset_eV": null, "reflectance_percent": {"450 nm": 50, "550 nm": 54, "633 nm": 51, "650 nm": 51}, "permittivity_at_633_nm": {"ε1": 7.1, "ε2": 22}, "interband_ε2": {"0.5 eV": 59, "0.75 eV": 49, "1 eV": 40, "1.25 eV": 31, "1.5 eV": 26, "2 eV": 22, "3 eV": 17, "5 eV": 14}, "colour_CIELAB": {"L*": 78, "a*": -3, "b*": 3, "C*": 4}, "sunlight_absorbed_by_an_opaque_piece_percent": 43, "daylight_through_a_10_nm_film_percent": 19, "width_of_hyperbolic_range_eV": 0.0, "absorption_of_a_small_sphere_in_water_um2_per_um3": {"400 to 700 nm": 12, "700 to 1350 nm": 4.6}, "mean_interband_ε2_from_800_to_2500_nm": 40}, "structure": {"cell": {"a": 3.142, "b": 10.841, "c": 11.327}, "sites": [["Ta", "4a", 0, 0, 0], ["Ta", "4c", 0, 0.4177, 0.25], ["Ta", "8f", 0, 0.267, 0.6078], ["Ru", "4c", 0, 0.1045, 0.25], ["C", "8f", 0, 0.3655, 0.0604]], "relaxed_in": "r²SCAN", "starting_structure": "a calculated one from the Alexandria database"}, "ground_state": {"method": "r²SCAN", "program": "dft", "energy_above_hull_meV_per_atom": 70, "magnetic_order": "none"}, "notes_on_the_results": {"notes": ["The free electrons' plasma energy is 3.87 eV (4.4 along a, 4.0 along b and 3.2 along c). The plasmon is given for light polarised along a, where the crystal conducts best. That polarisation's ε₁ first rises through zero at 1.73 eV, but with an ε₂ of 17 that is too damped to count as a plasmon. The lowest zero that is sharp, or has little loss, is the plasmon at 22.40 eV.", "For light polarised along a, the ε₂ of the transitions between bands is already over 1 at 0.3 eV, the lowest energy that is looked at, so no onset is given. A clear window, in which it stays under 1 just above the plasmon, is looked for only where the plasmon lies under 5 eV.", "At 633 nm, depending on the polarisation, it reflects 49% along a, 54% along b and 52% along c, a contrast of 5 points.", "The absorption of a small sphere of it in water has no strong, clear peak between 0.5 and 5 eV, but rises to 38 μm² per μm³ by 5 eV. The sphere's plasmon needs ε₁ near −3.5 and a small ε₂.", "From 0.61 eV to 1.73 eV, ε₁ is negative for one polarisation and positive for another, and that is the widest of several such stretches. But to count as hyperbolic it has to be larger in size than ε₂ in both, and no such range is 0.05 eV wide. Within that stretch it comes nearest at 1.16 eV, where ε is −16 + 37i along a, −7.6 + 41i along b and 19 + 25i along c."]}, "run_times": {"this_property": ["r²SCAN single point with independent-particle optics (14 atoms, 324 k-points, 188 bands, k·p interpolation between the k-points): 2.7 min on 4 vCPUs (AMD EPYC)."]}}